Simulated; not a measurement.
{"formula": "K3Cu2CoF9", "space_group": "P4/mmm", "property": "magnetic ground state among collinear orders", "method": {"name": "r²SCAN+U (U = 3 eV on Cu and 2.3 eV on Co)", "program": "dft", "known_error": "On oxides and halides with a U in our tests, it told rightly whether a magnet has a net moment or is an antiferromagnet in 158 of 184, missed measured ordered moments by 0.3 μB on average, and gave an order to 10 of 11 that really have none. Its competing phases and elements may have used any of our builds. Put on one zero, their energies agreed within 0.13 meV per atom in nine of ten, but about one magnetic run in fifty ended in another state."}, "notes": ["The moments are spins alone, and a site's is that within a sphere whose radius is about 0.4 of its atom's shortest bond.", "In our tests on five chlorides and bromides, the gap in r²SCAN with a U was up to 1.5 eV too narrow. We have tested no fluoride, whose gap may be several eV too narrow.", "Where Cu is beyond divalent, the gap and the moments can be false: r²SCAN with a U gave both to LaCuO₃, whose films are paramagnetic metals (Wang et al., arXiv:2504.07369, 2025)."], "caution": "Some of these results are doubtful; see the notes after them.", "values": {"magnetic_order": "antiferromagnetic", "kind_of_order_is_decided_in_this_method": true, "net_moment_μB_per_formula_unit": 0.0, "site_moments_μB": {"Cu": [0.8, -0.8], "Co": [2.62, -2.62]}, "list_of_orders": [{"order": "the ground state's order (spins opposed in all of the Cu–Cu pairs at 3.85 Å, all of the Co–Cu pairs at 3.95 Å and all of the Cu–Cu pairs at 4.11 Å)", "energy_meV_per_magnetic_atom": -50}, {"order": "spins opposed in all of the Cu–Cu pairs at 3.85 Å, all of the Co–Cu pairs at 3.95 Å and half of the Cu–Cu pairs at 4.11 Å", "energy_meV_per_magnetic_atom": -45}, {"order": "spins opposed in all of the Cu–Cu pairs at 3.85 Å, all of the Co–Cu pairs at 3.95 Å and none of the Cu–Cu pairs at 4.11 Å", "energy_meV_per_magnetic_atom": -39}, {"order": "Co opposed to Cu (spins opposed in none of the Cu–Cu pairs at 3.85 Å, all of the Co–Cu pairs at 3.95 Å and none of the Cu–Cu pairs at 4.11 Å)", "energy_meV_per_magnetic_atom": -24}, {"order": "parallel spins", "energy_meV_per_magnetic_atom": 0}]}, "structure": {"cell": {"a": 4.11, "c": 11.703}, "sites": [["K", "1a", 0, 0, 0], ["K", "2g", 0, 0, 0.3259], ["Cu", "2h", 0.5, 0.5, 0.164], ["Co", "1d", 0.5, 0.5, 0.5], ["F", "1c", 0.5, 0.5, 0], ["F", "2e", 0, 0.5, 0.5], ["F", "2h", 0.5, 0.5, 0.3272], ["F", "4i", 0, 0.5, 0.1642]], "relaxed_in": "r²SCAN+U (U = 3 eV on Cu and 2.3 eV on Co)", "starting_structure": "a calculated one, made by putting other elements into a structure from the Materials Project or the Crystallography Open Database and relaxing it with the learned potential PET-OMat"}, "ground_state": {"method": "r²SCAN+U", "program": "dft", "energy_above_hull_meV_per_atom": 19}, "notes_on_the_results": {"notes": ["By their coarse meshes of k-points, the list's energies can be several meV off.", "Spins are opposed in all of the Cu–Cu pairs at 3.84 Å and in all of the Co–Cu pairs at 3.93 Å. The spins form alternating (111) layers, 0.9 Å apart. The pairs that F bridges at over 140° are Cu–F–Cu at 3.84 Å (180°) and 4.11 Å (180°), all opposed; Co–F–Cu at 3.93 Å (179°), all opposed; and Co–F–Co at 4.11 Å (180°), all opposed.", "This is the lowest state found from 13 collinear starts. The list's distances and energies, per Cu or Co atom, are from rougher runs with fewer k-points, on the structure relaxed from parallel spins. With the two compared states relaxed and with the full k-points, this state lies 50 meV per Cu or Co atom below parallel spins. The list leaves out further states, from −35 up.", "The electrons with a U may settle in several states, and this is the lowest that a search found in this cell. The orbitals with a U have less symmetry than the starting structure, and the atoms were free to follow. A run that starts from free atoms' orbitals, with high parallel spins, ends instead in a metal. That lies 100 meV per atom above the lowest state that a search of the orbitals finds, with both on a starting guess that a learned potential had relaxed and DFT hadn't."]}}